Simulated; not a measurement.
{"formula": "LaNi4Ge2", "space_group": "R-3m", "property": "plasma frequency and Fermi velocity", "method": {"name": "r²SCAN", "program": "The DFT code and BoltzTraP2 26.3.1", "known_error": "In our tests on 28 metals, its plasma frequencies missed the measured ones by 13% in the median and were mostly too high, most of all in the magnets Fe and FeSn, at 1.7 and 2.6 times the measured."}, "notes": ["BoltzTraP2 interpolated the bands from 540 irreducible k-points. The sums over the Fermi surface are at 300 K, without spin–orbit coupling. The plasma frequency is Drude's, unscreened. All electrons are taken to have one mean free path λ, which isn't calculated. Correlations that make electrons heavier are left out."], "structure": {"cell": {"a": 4.011, "c": 23.214}, "sites": [["La", "3a", 0, 0, 0], ["Ni", "6c", 0, 0, 0.1436], ["Ni", "6c", 0, 0, 0.4457], ["Ge", "6c", 0, 0, 0.2439]], "relaxed_in": "r²SCAN", "starting_structure": "a calculated one from the Alexandria database"}, "values": {"plasma_frequency_eV": 4.19, "rms_fermi_velocity_1e5_m_per_s": 3.68, "resistivity_times_mean_free_path_1e-16_ohm_m2": 11.3, "lowest_plasma_frequency_eV": 2.85, "highest_plasma_frequency_eV": 4.72, "resistivity_times_mean_free_path_along_best_axis_1e-16_ohm_m2": 9.3, "resistivity_times_mean_free_path_along_worst_axis_1e-16_ohm_m2": 19.7}, "ground_state": {"method": "r²SCAN", "program": "dft", "energy_above_hull_meV_per_atom": 47, "magnetic_order": "none"}, "notes_on_the_results": {"notes": ["The plasma frequency is 4.72 eV in the ab plane and 2.85 along c, with a root mean square of 4.19. On their own k-mesh, these sums have 0.76 states per eV and atom at the Fermi level.", "The resistivity times λ is 9.30 × 10⁻¹⁶ Ω m² in the ab plane and 19.7 along c, with a harmonic mean of 11.3."]}, "run_times": {"this_property": ["r²SCAN single point with band energies, 2 runs (7 atoms, 400 k-points): 22 s (bands at 80 k-points) and 45 s (bands at 213 k-points) on 4 vCPUs (Intel Xeon).", "r²SCAN single point with band energies, 3 runs (7 atoms, 400 k-points): from 9 s (bands at 320 k-points) to 14 s (bands at 540 k-points) on 16 vCPUs, summing to 35 s.", "BoltzTraP2, band interpolation and Boltzmann transport, 3 runs (7 atoms, 5 bands): from 4 s (80 irreducible k-points) to 5 s (540 irreducible k-points) on 4 vCPUs (Intel Xeon), summing to 13 s.", "Together these used 15 vCPU-minutes."]}}